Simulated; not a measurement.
{"material": "amorphous Zn₅₃Sn₂₆Ga₂₁ oxide", "family": "amorphous oxide semiconductors", "design": {"base": "Zn", "second": "Ga", "second_percent": 21, "third": "Sn", "third_percent": 26, "fourth": null, "fourth_percent": 0}, "nominal_atomic_percent": {"Ga": 8.88, "O": 57.72, "Sn": 10.99, "Zn": 22.41}, "method": "The learned potential PET-MAD-S 1.6 cooled 6 melts of about 100 atoms (starting temperature 3500 to 3700 K) at 76 to 82 K/ps, with its pressure corrected to DFT's, to 45% of their starting temperature, and then to 300 K in a few ps. r²SCAN+rVV10 then relaxed each glass's atoms and volume at 0 K. Springs kept the hot anions from pairing. So fast a quench leaves more disorder than a real glass has, and the composition may really crystallise or unmix. VASP then calculated the cells in r²SCAN+rVV10 at one k-point, without spin. A cell counts as relaxed if no force is over 0.15 eV/Å. A learned potential proposes how the ions follow a strain or a field, and directions in which it slides are pinned. That can leave one cell's modulus a fifth too high. The moduli are Voigt's averages, an upper bound. Neighbours are counted within 1.32 times the cation's usual distance to its three nearest anions, and their means are over the cations. The mean bond length averages each kind of bond's median. The formation energy is from the elements' crystals and molecules, whose runs had their own cutoff and k-meshes, with no correction. The electrons' responses are plain r²SCAN's. ε∞ is from our DFT code, by perturbation theory on a 3×3×3 mesh, with the cells as VASP had relaxed them. The ions' part of κ is VASP's, with Born charges from a finite field at one k-point. The spectrum is VASP's, of independent electrons on a 3×3×3 mesh, with the empty bands raised by HSE06's shift. Tauc's line is fitted where α is 30,000 to 200,000 per cm, and no gap is given where it ends well below the cells' lowest transitions. The index is at 633 nm, from our DFT code's ε∞, with that spectrum's dispersion.", "check_against_measurements": {"summary": "Against measurements on dense films and bulk glasses of oxides and oxynitrides, this method's mean error, and its root-mean-square error in a change, were: density 1% low and 5% (45 cases); Young's modulus 18% low and 21% (29 cases); index 1% high and 3% (34 cases); dielectric constant κ 3% low and 37% (76 cases); Tauc gap 13% low and 23% (31 cases, and 1 with no value). Over amorphous materials of all sorts, they were 1% high and 2% for 50 bond lengths, and 1% high and 13% for 53 coordination numbers. No formation energy or thermal conductivity was compared. Those cases had ε∞ from VASP's finite field at one k-point, so the index and κ with our DFT code's ε∞ haven't been compared with measurements.", "properties": {"density": {"bar": "met", "least_change_taken_as_resolved": "12%"}, "Young's modulus": {"bar": "missed, with an error in a change of 21% (23% among films), against a bar of 11% and 64% for predicting no change", "least_change_taken_as_resolved": "26%"}, "refractive index": {"bar": "missed, with an error in a change of 4.1% among films, against a bar of 3.5% and 19% for predicting no change", "least_change_taken_as_resolved": "7%"}, "dielectric constant κ": {"bar": "missed, with an error in a change of 37% (45% among films), against a bar of 15% and 90% for predicting no change", "least_change_taken_as_resolved": "57%"}, "mean bond length": {"bar": "missed, with an error in a change of 2.7% among films, against a bar of 2% and 22% for predicting no change", "least_change_taken_as_resolved": "4%"}, "mean coordination number": {"bar": "missed, with an error in a change of 13% (15% among films), against a bar of 10% and 69% for predicting no change", "least_change_taken_as_resolved": "17%"}}}, "caution": "Some of these results are doubtful; see the notes after them.", "density_g_per_cm3": {"mean": 5.889, "standard_error": 0.036, "cells": 5}, "youngs_modulus_gpa": {"mean": 107.768, "standard_error": 3.773, "cells": 5}, "refractive_index": {"mean": 2.084, "standard_error": 0.004, "cells": 4}, "static_dielectric_constant": {"mean": 13.78, "standard_error": 0.688, "cells": 4}, "mean_coordination": {"mean": 4.749, "standard_error": 0.048, "cells": 5}, "mean_bond_length_angstrom": {"mean": 1.994, "standard_error": 0.002, "cells": 5}, "formation_energy_ev_per_atom": {"mean": -1.719, "standard_error": 0.003, "cells": 5}, "reuss_lower_bound_on_youngs_modulus_gpa": 97.376, "neighbours": {"Ga": {"O": {"number": 4.591, "median_distance_angstrom": 1.894}}, "O": {"Ga": {"number": 0.701, "median_distance_angstrom": 1.894}, "Sn": {"number": 1.09, "median_distance_angstrom": 2.054}, "Zn": {"number": 1.688, "median_distance_angstrom": 1.997}}, "Sn": {"O": {"number": 5.709, "median_distance_angstrom": 2.054}}, "Zn": {"O": {"number": 4.339, "median_distance_angstrom": 1.997}}}, "notes_on_the_results": {"remarks": ["1 of the 6 melts ended with crystallites or stacked layers, and is left out.", "HSE06's highest filled and lowest empty levels at Γ, which may be a defect's, lie 2.53, 2.50, 2.33, 2.34 eV apart in the cells. It puts the six levels on each side of the gap 1.23 eV further apart, on average, than r²SCAN does.", "No Tauc gap is given, since the fitted line ends below the cells' lowest transitions.", "The cells' own indices are 2.080, 2.094, 2.087, 2.074, and those cells' mean density is 5.893 g/cm³."]}, "run_times": ["r²SCAN response to a field in our DFT code, 4 runs (97 to 104 atoms): 26 to 36 s each on one H100."]}